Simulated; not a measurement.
{"formula": "ZrNF", "space_group": "R-3m", "property": "electric field gradients and quadrupole couplings", "method": {"name": "r²SCAN", "program": "dft", "known_error": "In our tests on 74 crystals, 83 quadrupole couplings of various elements lay typically 10% from the measured ones, and within 25% four times in five, though small ones can be far off."}, "notes": ["The gradients are for atoms at rest. Vzz is the tensor's principal value of largest size. A coupling is the size of eQVzz/h, for the isotope's tabulated quadrupole moment Q (Stone, IAEA, INDC(NDS)-0833, 2021).", "The remaining notes are on the crystal's structure and ground state.", "The gap in r²SCAN is typically 20 to 30% too narrow, by our tests."], "caution": "The crystal's structure or ground state is in some doubt; see the notes after the results.", "structure": {"cell": {"a": 3.651, "c": 18.371}, "sites": [["Zr", "6c", 0, 0, 0.2362], ["N", "6c", 0, 0, 0.1199], ["F", "6c", 0, 0, 0.3673]], "relaxed_in": "r²SCAN", "starting_structure": "a calculated one from the Alexandria database"}, "values": {"sites": {"Zr": {"Vzz_1e21_V_per_m2": 3.29, "asymmetry": 0.0, "isotope": "91Zr", "quadrupole_coupling_size_MHz": 14.0, "highest_NQR_line_MHz": 4.2}, "N": {"Vzz_1e21_V_per_m2": -0.33, "asymmetry": 0.0, "Vzz_axis": "along c (towards a neighbouring Zr)", "isotope": "14N", "quadrupole_coupling_size_MHz": 0.161, "highest_NQR_line_MHz": 0.121}, "F": {"Vzz_1e21_V_per_m2": 2.22, "asymmetry": 0.0}}}, "ground_state": {"method": "r²SCAN", "program": "dft", "energy_above_hull_meV_per_atom": 40, "magnetic_order": "none"}, "notes_on_the_results": {"notes": ["By Löwdin's projections, N's p orbital along the axis of Vzz holds 1.42 electrons, and the two across it 1.42 each on average. These counts move charge from anions to cations, so they compare only between sites with like neighbours, and to about 0.03 electron. In our tests an imbalance of under 0.2 electron followed the gradient poorly.", "The remaining notes are on the crystal's structure and ground state.", "The crystal lies 40 meV per atom above another structure of this formula, one from the Materials Project in space group P2_1/c."]}, "run_times": {"this_property": ["r²SCAN single point with electric field gradients (6 atoms, 500 k-points): 5 s on 4 vCPUs (AMD EPYC).", "r²SCAN single point (6 atoms, 500 k-points): 4 s on 4 vCPUs (AMD EPYC).", "Together these used 36 vCPU-seconds."]}}